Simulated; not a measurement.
{"title": "HBr breaking the Ge–Ge back bond of (*Ge)₃GeH, on Ge(111), with one H on each top Ge atom", "sort": "cleavage of a back bond", "process": "chemical etching, by neutral molecules or atoms in a vacuum, with no ions, light or solvent", "equation": "(*Ge)₃GeH + HBr(g) → (*Ge)₂GeHBr + *GeH", "notation": "A star marks an atom that is bound to the rest of the solid, a dot a dangling bond, and (g) one molecule or atom in the gas.", "surface": "Ge(111), with one H on each top Ge atom.", "molecules": ["HBr, hydrogen bromide"], "series": [{"series": "A molecule breaks one of a surface atom's bonds (the proton's relay: none; the surface: Ge(111), with one H on each top Ge atom; the site: 1; the bond: to *Ge (a back bond); the atom's end groups: H; the atom's bonds to the solid: 3)", "what_changes": "the etchant", "here": "HBr"}, {"series": "A molecule breaks one of a surface atom's bonds (the etchant: HBr; the proton's relay: none; the surface: Ge(111), with one H on each top Ge atom; the site: 1; the bond: to *Ge (a back bond); the atom's bonds to the solid: 3)", "what_changes": "the atom's end groups", "here": "H"}, {"series": "A molecule breaks one of a surface atom's bonds (the etchant: HBr; the proton's relay: none; the atom's end groups: H; the atom's bonds to the solid: 3; the kind of bond: one to the solid)", "what_changes": "the surface and its site, and where an atom has unlike bonds the one that breaks", "here": "Ge(111), with one H on each top Ge atom; site 1; (*Ge)₃GeH; bond to *Ge (a back bond)"}], "method": {"slab": "The slab was cut from the bulk crystal, with 3 bilayers and an H-capped back. The lowest bilayer and its H are held. For this record DFT relaxed all but the 27 held atoms of the slab's 72 (Ge₅₄H₁₈), in a periodic cell of 12.00 by 12.00 Å at 120° (1.25 nm²) that is 25 Å high. The cell's sides and the held atoms' places were set beforehand, with our DFT code, another plane-wave PAW code.", "dft": "Plane-wave PAW DFT in VASP 6.6.1, with a cutoff of 500 eV, a 2×2 mesh of k-points shifted from Γ by 0.5 and 0.5 of a step, Gaussian smearing of 0.01 eV and a dipole correction. Each gas is one molecule in a box, at the same cutoff. The PAW datasets are VASP's Br_GW, Ge_GW, Ge_d and H_GW, whose projectors are applied in real space on slabs. Of an element's two, the one with the d shell as valence is for its atoms in the bonds that the search named, those that leave, those bound to N, O or F before the step, and a gas's. Structures were converged on r²SCAN+rVV10's own forces, to 0.03 eV/Å unless a doubt says otherwise, by our optimiser, in which a learned potential only chooses the next point. Each energy is then a single point from a fresh start, with its total moment held at a whole number. Where a closed shell on a slab had orbitals that polarise easily, or a narrow gap, a start with opposed moments was tried too, and a triplet if that won, if the gap was narrow or, in r²SCAN+rVV10, if one atom had filled and empty levels close together. A molecule with a small gap was tried at other total moments. Other methods began from r²SCAN+rVV10's moments, and on a slab kept an open shell's total. The lowest state is given, and that search can miss a lower one. The values in HSE06-D3(BJ), rev-vdW-DF2 and RPBE are such single points on r²SCAN+rVV10's structures, and not those methods' own minima or saddles. RPBE has no dispersion term, so can put a state that dispersion binds, as it does a large adsorbed molecule, far too high. Short launches in RPBE start each run, seed its spins, and print the charges of r²SCAN+rVV10's orbitals, which they then hold still. Their energies and forces, of which VASP can warn, aren't used. HSE06's exact exchange is on VASP's coarser grid (PRECFOCK = Fast), which by an estimate puts about 1% of such cases off by 0.02 to 0.05 eV, or over 10% of a small value.", "search": "Paths were searched with the potential PET-MAD (PET-MAD-S 1.6, learned from r²SCAN without spin), with D3(BJ) added. From 3 choices of reacting atoms it relaxed 101 poses with the bonds half made, tried to climb from 7 of them to saddles, and drove the bonds from 10 other starts, and found 13 paths, repeats included. 4 of the lowest paths were then tried in DFT. The record gives one that runs downhill from the gas if there is one, and otherwise the lowest, preferring those without side reactions. Each saddle has a negative curvature in DFT, and was followed down on both sides. A lower path, or another reaction altogether, may exist. Any barrier between the gas and the path's start wasn't searched for in DFT. Beside those counts, a second search from 26 new starts, with another learned potential, offered DFT two further paths. The lowest product was also sought by a second search, from new starts.", "clusters": "A value “on a cluster” is the slab's in HSE06-D3(BJ), plus the named method's less HSE06-D3(BJ)'s on H17BrGe7, which is cut from each structure around the reacting atoms, with H on its 13 cut bonds. A gas is its own cluster. Those runs are PySCF's, all-electron and scalar-relativistic (X2C), with density fitting and no counterpoise correction. The functionals are in x2c-TZVPPall with added diffuse functions, and the VV10 and rVV10 terms are evaluated on densities that were converged without them. Whatever the cluster leaves out, such as most of a molecule's binding by dispersion, stays the hybrid's. As a test of the cut, the change from r²SCAN+rVV10 to HSE06-D3(BJ) in the barrier differs by 0.00 eV between cluster and slab, or 0% of that value. In six steps of deposition, ωB97M-V's values on a cluster lay a mean 0.07 eV (6%) from its values on the whole slab in our DFT code, mostly binding more, and 0.19 eV (25%) for one adsorption.", "zero_point_terms": "They are harmonic, from the vibrations of 12 atoms at and around the reacting bonds, with all the others held. DFT's are from central differences of 0.03 Å, which soften the turning of an X–H, so that a free H₂'s or HF's reads up to about 200i cm⁻¹. "}, "known_errors": ["Where 17 saddles from the same search were set against experiments, mostly for small molecules on silicon and metals, r²SCAN+rVV10's energy from the gas was off by 0.38 eV on average (70% of their mean size), and too low in 16. Against seven measured activation energies of eliminations from silanes, halodisilanes and germanes in the gas, r²SCAN+rVV10 with zero-point terms was off by 0.18 eV on average (8%), and missed our mark on the changes between like reactions (0.28 eV off, or about 100% of their mean size). On those molecules ωB97M-V (7%) and CCSD(T) (5%) met our marks. The highest step of one atom's removal didn't predict the measured activation energies of eight whole etches of Si and SiO₂, and missed our mark. Three of those, all by halogens or their atoms, had a stage for which no path to a stable product was found, and the other five were off by 0.8 eV on average (about 80%). These checks, and any counts of repeated searches, are from calculations in our DFT code, another code. The quickest 26 of 28 steps that were searched afresh in both codes had the same sort of outcome, though in one a search found only a part of the path. Their r²SCAN+rVV10 barriers and other energies differed by a mean 0.018 eV (under 2%), and by at most 0.05 eV but for two reaction energies (0.13 and 0.28 eV), whose searches probably found different products. The other 2 weren't compared.", "In a random 44 steps with a whole barrier, a harder search from another seed moved that by a mean 0.04 eV (3%), and lowered no highest saddle by over 0.05 eV, but in two it found only a barrier 0.3 or 0.5 eV (5 or 48%) higher. Of eight with a partial or stray path, it lowered one by 1.05 eV (75% of those barriers' mean). Of 11 with no barrier, it gave a saddle in one. ", "Energies are electronic ones, extrapolated to no smearing, with no zero-point, thermal or entropy terms and no spin–orbit coupling. They hold for this slab and coverage, and the slab's size wasn't varied for this case."], "reacting_bonds": {"mechanism_searched": "The reacting Ge atom gains Br, and the Ge atom from which it parts gains H.", "site_and_mechanism": "directly", "bonds_to_form": ["Ge46–Br73", "Ge40–H74"], "bonds_to_break": ["Br73–H74", "Ge46–Ge40"]}, "outcome": "One saddle was found on the path.", "values": [{"quantity": "barrier", "definition": "The energy of the saddle less that of the path's start.", "eV": {"r²SCAN+rVV10": 1.57, "HSE06-D3(BJ)": 1.67, "rev-vdW-DF2": 1.45, "RPBE": 1.79, "ωB97M-V on a cluster": 1.78}, "agreement": "The slab's 3 methods with dispersion span 0.22 eV, or 14% of r²SCAN+rVV10's value.", "zero_point_term_to_add_eV": {"r²SCAN+rVV10": -0.04}}, {"quantity": "saddle's energy from the gas", "definition": "The energy of the saddle less that of the reactants apart. It's negative where the saddle lies below the gas's level.", "eV": {"r²SCAN+rVV10": 1.42, "HSE06-D3(BJ)": 1.46, "rev-vdW-DF2": 1.29, "RPBE": 1.84, "ωB97M-V on a cluster": 1.63}, "agreement": "The slab's 3 methods with dispersion agree on the sign, and span 0.17 eV, or 12% of r²SCAN+rVV10's value. RPBE, without dispersion, has the same sign as r²SCAN+rVV10.", "zero_point_term_to_add_eV": {"r²SCAN+rVV10": -0.02}}, {"quantity": "reverse barrier", "definition": "The energy of the saddle less that of the path's end.", "eV": {"r²SCAN+rVV10": 1.22, "HSE06-D3(BJ)": 1.29, "rev-vdW-DF2": 1.08, "RPBE": 1.11, "ωB97M-V on a cluster": 1.47}, "agreement": "The slab's 3 methods with dispersion span 0.21 eV, or 17% of r²SCAN+rVV10's value.", "zero_point_term_to_add_eV": {"r²SCAN+rVV10": -0.09}}, {"quantity": "largest rise", "definition": "Each method's own largest rise from one state to a later one, between the reactants and the products, among the states that it calculated. In r²SCAN+rVV10 it's from the path's start to the saddle.", "eV": {"r²SCAN+rVV10": 1.57, "HSE06-D3(BJ)": 1.67, "rev-vdW-DF2": 1.45, "RPBE": 1.84, "ωB97M-V on a cluster": 1.78}, "agreement": "The slab's 3 methods with dispersion span 0.22 eV, or 14% of r²SCAN+rVV10's value.", "zero_point_term_to_add_eV": {"r²SCAN+rVV10": -0.04}}, {"quantity": "adsorption energy", "definition": "The energy of the path's start less that of the reactants apart. It's negative where the gas binds, before it reacts. Only places near the reacting sites were searched.", "eV": {"r²SCAN+rVV10": -0.15, "HSE06-D3(BJ)": -0.22, "rev-vdW-DF2": -0.16, "RPBE": 0.05, "ωB97M-V on a cluster": -0.15}, "agreement": "The slab's 3 methods with dispersion agree on the sign, and span 0.07 eV, or 47% of r²SCAN+rVV10's value. RPBE, without dispersion, has the opposite sign to r²SCAN+rVV10.", "zero_point_term_to_add_eV": {"r²SCAN+rVV10": 0.02}}, {"quantity": "reaction energy", "definition": "The energy of the path's end less that of the reactants apart. It's negative where the step releases energy. The product is the minimum in which this path ends, and may not be the lowest.", "eV": {"r²SCAN+rVV10": 0.2, "HSE06-D3(BJ)": 0.17, "rev-vdW-DF2": 0.2, "RPBE": 0.73, "ωB97M-V on a cluster": 0.17}, "agreement": "The slab's 3 methods with dispersion agree on the sign, and span 0.03 eV, or 15% of r²SCAN+rVV10's value. RPBE, without dispersion, has the same sign as r²SCAN+rVV10.", "zero_point_term_to_add_eV": {"r²SCAN+rVV10": 0.06}}], "rate_constants": {"about": "log₁₀ of rates in s⁻¹ over one saddle at one site, by harmonic transition-state theory. Each takes its method's energies, and r²SCAN+rVV10's quantum vibrations of the atoms that the zero-point terms cover, with those under 50 cm⁻¹ raised to that. The spread is that of the methods with dispersion. It isn't the whole error, since tunnelling, other paths, anharmonic motion and the other atoms' entropy are left out. None is given where a barrier is too low for the theory, or from a molecule that the method binds by under 3kT. They haven't been checked against measurements, and aren't rates of growth or etching.", "tables": [{"of": "From the gas over the saddle. It's for a free site and an ideal gas at 1 Torr, and holds while adsorbed molecules mostly desorb again. None is given where they would mostly fill the site.", "rates": [{"celsius": 25, "log10_per_second": {"r²SCAN+rVV10": -20.8, "HSE06-D3(BJ)": -21.3, "rev-vdW-DF2": -18.5, "RPBE": -27.8, "ωB97M-V on a cluster": -24.3}, "spread_in_decades": 5.8}, {"celsius": 250, "log10_per_second": {"r²SCAN+rVV10": -10.5, "HSE06-D3(BJ)": -10.8, "rev-vdW-DF2": -9.2, "RPBE": -14.5, "ωB97M-V on a cluster": -12.5}, "spread_in_decades": 3.3}, {"celsius": 600, "log10_per_second": {"r²SCAN+rVV10": -4.8, "HSE06-D3(BJ)": -5.0, "rev-vdW-DF2": -4.1, "RPBE": -7.3, "ωB97M-V on a cluster": -6.1}, "spread_in_decades": 2.0}]}, {"of": "From the path's start over the saddle. The molecule can desorb instead, so this doesn't rank gases by how readily they react.", "rates": [{"celsius": 25, "log10_per_second": {"r²SCAN+rVV10": -13.5, "HSE06-D3(BJ)": -15.3, "rev-vdW-DF2": -11.4, "RPBE": null, "ωB97M-V on a cluster": -17.1}, "spread_in_decades": 5.7}, {"celsius": 250, "log10_per_second": {"r²SCAN+rVV10": null, "HSE06-D3(BJ)": -3.4, "rev-vdW-DF2": -1.2, "RPBE": null, "ωB97M-V on a cluster": null}}]}, {"of": "Backwards from the path's end over the saddle.", "rates": [{"celsius": 25, "log10_per_second": {"r²SCAN+rVV10": -6.2, "HSE06-D3(BJ)": -7.4, "rev-vdW-DF2": -3.9, "RPBE": -4.3, "ωB97M-V on a cluster": -10.3}, "spread_in_decades": 6.4}, {"celsius": 250, "log10_per_second": {"r²SCAN+rVV10": 2.3, "HSE06-D3(BJ)": 1.6, "rev-vdW-DF2": 3.6, "RPBE": 3.3, "ωB97M-V on a cluster": -0.1}, "spread_in_decades": 3.7}, {"celsius": 600, "log10_per_second": {"r²SCAN+rVV10": 6.8, "HSE06-D3(BJ)": 6.4, "rev-vdW-DF2": 7.6, "RPBE": 7.4, "ωB97M-V on a cluster": 5.4}, "spread_in_decades": 2.2}]}]}, "notes": ["A separate search over sites and conformers found no product of this equation alone that lies more than 0.05 eV below this path's."], "states": {"about": "All of these are r²SCAN+rVV10's, unless a key names another method. An atom's number is its place in the cell, and a bonded neighbour is any atom within about 1.3 times the sum of the covalent radii, which at a saddle can be a mere contact. Energies count from the surface before the step, with any arriving gas far away. An imaginary wavenumber is from DFT's curvature along a direction that the optimiser's model gave, so its size is roughly a lower limit. Stiff vibrations are the harmonic ones above 1300 cm⁻¹, of the atoms around the reacting bonds alone. A slab's gap and edges are those of the whole thin slab at its k-points, surface states and underside included, so they aren't the material's own. Those points omit Γ, so they can overstate even the slab's gap, and serve only to compare states. Where a molecule has no bound empty level, its LUMO is a state of its box. The dipole is the whole cell's, and is positive where its positive end is on top. Bader's charges are left out where their basins were doubtful, and on a slab with covalent bonds between like atoms, where their signs can mislead. Hirshfeld's are on another scale, and are usually several times smaller. ", "in_order": [{"state": "the surface before the step", "is": "a minimum", "lengths_Å": {"Ge46–Ge40": 2.44}, "stiff_vibrations_per_cm": [2039, 2061, 2065], "bonded_neighbours_Å": {"Ge40": "Ge46 2.44, Ge50 2.44, Ge49 2.44, Ge31 2.44", "Ge46": "H64 1.54, Ge40 2.44, Ge39 2.44, Ge37 2.44"}, "hirshfeld_charges_e": {"Ge40": 0.0, "Ge46": 0.06}, "gap_eV": {"r²SCAN+rVV10": 1.49, "HSE06-D3(BJ)": 1.82}, "band_edges_from_the_vacuum_eV": {"r²SCAN+rVV10": {"highest_filled": -4.69, "lowest_empty": -3.21}, "HSE06-D3(BJ)": {"highest_filled": -4.86, "lowest_empty": -3.04}}, "dipole_e_Å": 0.0}, {"state": "the arriving gas", "is": "a molecule of HBr", "lengths_Å": {"Br73–H74": 1.42}, "stiff_vibrations_per_cm": [2650], "bonded_neighbours_Å": {"Br73": "H74 1.42", "H74": "Br73 1.42"}, "hirshfeld_charges_e": {"Br73": -0.09, "H74": 0.09}, "homo_lumo_gap_eV": {"r²SCAN+rVV10": 6.77, "HSE06-D3(BJ)": 7.31}}, {"state": "the path's start", "is": "a minimum", "energy_eV": -0.15, "lengths_Å": {"Ge46–Br73": 4.43, "Ge40–H74": 3.68, "Br73–H74": 1.43, "Ge46–Ge40": 2.44}, "stiff_vibrations_per_cm": [1947, 2078, 2081, 2451], "bonded_neighbours_Å": {"Ge40": "Ge50 2.44, Ge46 2.44, Ge49 2.44, Ge31 2.45", "Ge46": "H64 1.56, Ge39 2.43, Ge37 2.44, Ge40 2.44", "Br73": "H74 1.43", "H74": "Br73 1.43"}, "hirshfeld_charges_e": {"Ge40": 0.0, "Ge46": 0.06, "Br73": -0.07, "H74": 0.06}, "gap_eV": {"r²SCAN+rVV10": 1.48, "HSE06-D3(BJ)": 1.82}, "dipole_e_Å": -0.17}, {"state": "the saddle", "is": "a saddle", "energy_eV": 1.42, "lengths_Å": {"Ge46–Br73": 3.15, "Ge40–H74": 1.77, "Br73–H74": 2.22, "Ge46–Ge40": 2.96}, "angles_deg": {"H74–Br73–Ge46": 32, "Ge40–Ge46–Br73": 75, "Br73–H74–Ge40": 138, "Ge46–Ge40–H74": 32}, "imaginary_wavenumber_per_cm": 328, "stiff_vibrations_per_cm": [1347, 2090, 2098, 2146], "bonded_neighbours_Å": {"Ge40": "H74 1.77, Ge50 2.43, Ge49 2.45, Ge31 2.49, Ge46 2.96", "Ge46": "H64 1.53, H74 1.72, Ge39 2.42, Ge37 2.43, Ge40 2.96", "Br73": "none", "H74": "Ge46 1.72, Ge40 1.77"}, "hirshfeld_charges_e": {"Ge40": 0.08, "Ge46": 0.13, "Br73": -0.29, "H74": -0.04}, "gap_eV": {"r²SCAN+rVV10": 1.25, "HSE06-D3(BJ)": 1.63}, "dipole_e_Å": -0.59}, {"state": "the path's end", "is": "a minimum", "energy_eV": 0.2, "lengths_Å": {"Ge46–Br73": 2.35, "Ge40–H74": 1.53, "Br73–H74": 2.95, "Ge46–Ge40": 3.62}, "stiff_vibrations_per_cm": [2006, 2084, 2091, 2094], "bonded_neighbours_Å": {"Ge40": "H74 1.53, Ge31 2.40, Ge50 2.41, Ge49 2.41", "Ge46": "H64 1.55, Br73 2.35, Ge39 2.45, Ge37 2.45", "Br73": "Ge46 2.35", "H74": "Ge40 1.53"}, "hirshfeld_charges_e": {"Ge40": 0.04, "Ge46": 0.14, "Br73": -0.1, "H74": -0.09}, "gap_eV": {"r²SCAN+rVV10": 1.53, "HSE06-D3(BJ)": 1.87}, "dipole_e_Å": -0.2}]}, "structures": {"about": "Positions in Å of the reacting groups and the atoms that hold them, with the vacuum along +z. The minima and saddles are r²SCAN+rVV10's. The slab is periodic in its plane, so two bonded atoms may be printed a cell apart.", "the path's start": "Ge31 6.00 8.09 11.62; Ge37 1.99 8.09 14.05; Ge39 4.00 4.60 14.05; Ge40 6.01 8.08 14.06; Ge46 4.00 6.92 14.80; Ge49 8.01 6.92 14.85; Ge50 6.00 10.39 14.85; H64 3.97 6.90 16.36; Br73 5.90 7.99 18.65; H74 5.09 7.49 17.58", "the saddle": "Ge31 5.97 8.05 11.65; Ge37 2.02 8.15 13.96; Ge39 4.01 4.55 14.11; Ge40 6.15 8.15 14.13; Ge46 3.70 6.77 15.03; Ge49 8.14 6.95 14.93; Ge50 6.00 10.44 14.90; H64 3.20 6.81 16.48; Br73 5.85 6.05 17.21; H74 5.32 7.21 15.39", "the path's end": "Ge31 6.08 8.12 11.53; Ge37 1.91 8.06 14.15; Ge39 3.94 4.52 14.14; Ge40 6.07 8.11 13.93; Ge46 3.23 6.46 15.46; Ge49 7.95 6.90 14.83; Ge50 5.96 10.34 14.83; H64 2.18 5.86 16.44; Br73 4.70 7.32 17.08; H74 4.75 7.35 14.13"}, "run_times": ["search for the step's paths with the learned potential PET-MAD and D3(BJ) (74 atoms): 758 s on 16 vCPUs (AMD EPYC).", "starts for a second search with the learned potential PET-MAD and D3(BJ) (74 atoms): 183 s on 8 vCPUs (AMD EPYC).", "searches for saddles and their ends with a learned potential, and not DFT (74 atoms): 17 s on one shared H100.", "single points on a second search's paths with the learned potential PET-MAD and D3(BJ) (74 atoms): 31 s on 4 vCPUs (Intel Xeon).", "search for the lowest product with the learned potential PET-MAD and D3(BJ) (74 atoms): 107 s on 16 vCPUs (AMD EPYC).", "first guesses at the step's saddles with the learned potential PET-MAD and D3(BJ) (74 atoms): 166 s on 16 vCPUs (AMD EPYC).", "relaxations with a learned potential, and not DFT (74 atoms): 57 s on one shared H100.", "checks of the proposed structures with the learned potential PET-MAD and D3(BJ) (74 atoms): 25 s on 8 vCPUs (AMD EPYC).", "single points of a molecule or a capped cluster in HSE06-D3(BJ), ωB97M-V, r²SCAN+rVV10, in a triple-zeta basis, in PySCF, 4 runs (23 to 25 atoms): 204 to 677 s each on 16 vCPUs (AMD EPYC).", "single points of a molecule or a capped cluster in HSE06-D3(BJ), ωB97M-V, r²SCAN+rVV10, in a triple-zeta basis, in PySCF (2 atoms): 10 s on 8 vCPUs (AMD EPYC)."]}